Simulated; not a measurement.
{"material": "amorphous Sc₀.₆Ti₀.₄O₁.₇ on SiGe", "family": "amorphous insulators on silicon, germanium and other cubic channels", "design": {"channel": "SiGe", "host": "Sc", "guest": "Ti", "share": 0.4, "nitrogen": 0}, "what": "one periodic stack of amorphous Sc₀.₆Ti₀.₄O₁.₇ and SiGe(001), with two interfaces", "formula": "Sc28Ti19Ge44O96Si44", "method": "A stack is periodic, with two abrupt interfaces on SiGe(001), and has no native oxide, interlayer, hydrogen or fixed charge. The insulator has just enough extra anions to take the electrons of the faces' cut bonds. The channel is an unstrained, ordered cell of eight atoms, and not a random alloy. The insulator was melted and quenched between the faces by the learned potential PET-MAD, with every mass set to 25 u, under restraints that keep the channel whole, its back bonds free of anions, the anions apart and the film unpolarised. Then r²SCAN relaxed it for up to about eight steps at one k-point, with the channel's inner planes held, and lined up the two sides by the potentials at their atoms. The insulator's edges are medians over 6 cells of the glass alone, which PET-MAD quenched and r²SCAN relaxed. They are from PBE0 with 1/ε∞ of exact exchange, in one snapshot of PET-MAD's zero-point and 300 K vibrations. The channel's edges are HSE06's at r²SCAN's lattice, with the valence edge raised as spin–orbit coupling raises r²SCAN's. The code is our DFT code, but for the channel's lattice and spin–orbit shift and the glass's ε∞, which are VASP's.", "check_against_measurements": {"summary": "This method failed its check, against internal photoemission from one group on 12 channels and photoemission from seven groups on silicon. Between channels, a change in the insulator's conduction edge over the channel's valence edge was 0.68 eV off (root mean square), where 0.5 was allowed and predicting no change gives 0.70. A change of insulator was 0.69 eV off for electrons, against 0.64, and 0.87 for holes, against 0.92. Without silica, both were about twice as far off as predicting no change. Against internal photoemission, the conduction edges of insulators other than silica lay 0.5 eV too low on silicon, on average, and 0.5 eV too high on germanium. Barriers for holes were 0.7 eV too high on average, and Al₂O₃'s and HfO₂'s on silicon 0.9 to 2.3 eV too high. Nine of the alloy channels weren't compared, SiGe among them. The channel's gap, which the barrier for electrons subtracts, is unchecked, as are the density, the permittivity and the bonds.", "properties": {}}, "caveats": ["The potential feels no long-range field, and it sets where the ions near the interface end up, and so the interface's dipole. Melting eight pairs again in r²SCAN moved their mean barriers by up to 0.7 eV, and the standard errors leave that out.", "A stack has a gap if r²SCAN gives it over 0.3 eV at its one k-point. The others are averaged in, and the mean is unsound if they are the majority.", "By our own rule, a cell is partly crystallised if its cations' strongest Bragg peak is over half a perfect crystal's. Glassy ones have 0.15 to 0.4 of it, and some lie between.", "The hybrid's gaps of these glasses can miss those of real films by about 2 eV either way. Silica's is 9.9 eV against a measured 8.9 (Afanas'ev and Stesmans, 2000)."], "this_stack": {"electron_barrier_ev": 1.279, "hole_barrier_ev": 3.072, "r2scan_gap_at_one_k_point_ev": 1.09}, "mean_of_all_stacks": {"electron_barrier_ev": 1.162, "hole_barrier_ev": 3.19, "percent_with_a_gap": 60.0}, "partly_crystallised": false, "strongest_bragg_peak_of_the_cations": 0.27, "mean_atom_of_the_channel_faces": {"bonds_to_insulator_anions": 2.0, "bonds_to_insulator_cations": 0.0, "bonds_along_the_face": 0.0, "share_with_under_four_bonds": 0.0}, "largest_force_left_ev_angstrom": 0.112, "quench_ps": 13.8, "structure_from_learned_potential": {"lattice_angstrom": [[11.106, 0.0, 0.0], [0.0, 11.106, 0.0], [0.0, 0.0, 31.473]], "sites_fractional": [["Si", 0.0299, 0.0157, 0.4462], ["Ge", 0.2249, 0.2439, 0.4395], ["Si", 0.0236, 0.5113, 0.4327], ["Ge", 0.2343, 0.7173, 0.4453], ["Si", 0.5252, 0.0243, 0.4557], ["Ge", 0.7227, 0.25, 0.4456], ["Si", 0.5155, 0.508, 0.4419], ["Ge", 0.7412, 0.7112, 0.4426], ["Si", 0.1217, 0.3719, 0.39], ["Ge", 0.3851, 0.121, 0.4043], ["Si", 0.1245, 0.8717, 0.4013], ["Ge", 0.38, 0.6205, 0.3984], ["Si", 0.6121, 0.3712, 0.3953], ["Ge", 0.878, 0.1236, 0.4045], ["Si", 0.6214, 0.8788, 0.4066], ["Ge", 0.8816, 0.6218, 0.3926], ["Si", 0.9944, 0.2436, 0.3529], ["Ge", 0.2513, 0.9997, 0.3567], ["Si", 0.0059, 0.7537, 0.353], ["Ge", 0.2513, 0.5019, 0.3517], ["Si", 0.4959, 0.2433, 0.3534], ["Ge", 0.7466, 0.9991, 0.3579], ["Si", 0.5049, 0.7535, 0.3565], ["Ge", 0.7441, 0.4957, 0.3523], ["Si", 0.1223, 0.125, 0.3088], ["Ge", 0.3778, 0.375, 0.3088], ["Si", 0.1223, 0.625, 0.3088], ["Ge", 0.3778, 0.875, 0.3088], ["Si", 0.6223, 0.125, 0.3088], ["Ge", 0.8778, 0.375, 0.3088], ["Si", 0.6223, 0.625, 0.3088], ["Ge", 0.8778, 0.875, 0.3088], ["Si", 0.0027, 0.0, 0.2647], ["Ge", 0.2472, 0.25, 0.2647], ["Si", 0.0027, 0.5, 0.2647], ["Ge", 0.2472, 0.75, 0.2647], ["Si", 0.5027, 0.0, 0.2647], ["Ge", 0.7472, 0.25, 0.2647], ["Si", 0.5027, 0.5, 0.2647], ["Ge", 0.7472, 0.75, 0.2647], ["Si", 0.1223, 0.375, 0.2205], ["Ge", 0.3778, 0.125, 0.2205], ["Si", 0.1223, 0.875, 0.2205], ["Ge", 0.3778, 0.625, 0.2205], ["Si", 0.6223, 0.375, 0.2205], ["Ge", 0.8778, 0.125, 0.2205], ["Si", 0.6223, 0.875, 0.2205], ["Ge", 0.8778, 0.625, 0.2205], ["Si", 0.0027, 0.25, 0.1764], ["Ge", 0.2472, 0.0, 0.1764], ["Si", 0.0027, 0.75, 0.1764], ["Ge", 0.2472, 0.5, 0.1764], ["Si", 0.5027, 0.25, 0.1764], ["Ge", 0.7472, 0.0, 0.1764], ["Si", 0.5027, 0.75, 0.1764], ["Ge", 0.7472, 0.5, 0.1764], ["Si", 0.1223, 0.125, 0.1323], ["Ge", 0.3778, 0.375, 0.1323], ["Si", 0.1223, 0.625, 0.1323], ["Ge", 0.3778, 0.875, 0.1323], ["Si", 0.6223, 0.125, 0.1323], ["Ge", 0.8778, 0.375, 0.1323], ["Si", 0.6223, 0.625, 0.1323], ["Ge", 0.8778, 0.875, 0.1323], ["Si", 0.0005, 0.0055, 0.0861], ["Ge", 0.2438, 0.2554, 0.0898], ["Si", 0.9982, 0.506, 0.0876], ["Ge", 0.2435, 0.7559, 0.0852], ["Si", 0.5016, 0.002, 0.0869], ["Ge", 0.746, 0.2509, 0.0851], ["Si", 0.5003, 0.5038, 0.0857], ["Ge", 0.7442, 0.7514, 0.0906], ["Si", 0.1235, 0.3846, 0.0455], ["Ge", 0.3782, 0.1383, 0.0462], ["Si", 0.1148, 0.8808, 0.0393], ["Ge", 0.3793, 0.6381, 0.0407], ["Si", 0.6182, 0.3747, 0.04], ["Ge", 0.8836, 0.1356, 0.0394], ["Si", 0.6241, 0.87, 0.045], ["Ge", 0.8733, 0.6372, 0.0449], ["Si", 0.0279, 0.2553, 0.9971], ["Ge", 0.2314, 0.0384, 0.001], ["Si", 0.969, 0.774, 0.9969], ["Ge", 0.2563, 0.5003, 0.998], ["Si", 0.4656, 0.2801, 0.9968], ["Ge", 0.7633, 0.9833, 0.001], ["Si", 0.5281, 0.7351, 0.9965], ["Ge", 0.7338, 0.5221, 0.9985], ["O", 0.7555, 0.6985, 0.5964], ["O", 0.0932, 0.5359, 0.6254], ["O", 0.9414, 0.3586, 0.637], ["O", 0.3172, 0.0297, 0.9538], ["O", 0.1229, 0.1244, 0.4553], ["O", 0.9947, 0.3362, 0.9561], ["O", 0.6567, 0.3266, 0.713], ["O", 0.7823, 0.4913, 0.9448], ["O", 0.0095, 0.0047, 0.7889], ["O", 0.7105, 0.4384, 0.6406], ["O", 0.9121, 0.8949, 0.86], ["Ti", 0.1308, 0.6649, 0.5914], ["Ti", 0.6815, 0.2521, 0.8346], ["O", 0.875, 0.8555, 0.6503], ["O", 0.9969, 0.9534, 0.4913], ["Ti", 0.4389, 0.2235, 0.6223], ["O", 0.0351, 0.1203, 0.6654], ["Sc", 0.9802, 0.5241, 0.9292], ["O", 0.0406, 0.4548, 0.7934], ["Ti", 0.6002, 0.6264, 0.5777], ["O", 0.6963, 0.033, 0.9531], ["O", 0.6625, 0.6463, 0.878], ["O", 0.956, 0.4372, 0.4715], ["O", 0.1759, 0.6342, 0.845], ["O", 0.2203, 0.0898, 0.8789], ["Ti", 0.3456, 0.1575, 0.9158], ["O", 0.615, 0.38, 0.8634], ["Sc", 0.5235, 0.2321, 0.7328], ["O", 0.2914, 0.6871, 0.5842], ["O", 0.9815, 0.0216, 0.5832], ["O", 0.3335, 0.1114, 0.6459], ["O", 0.4643, 0.4614, 0.4879], ["Sc", 0.1402, 0.9099, 0.7632], ["Sc", 0.8138, 0.0235, 0.9001], ["O", 0.3217, 0.971, 0.7981], ["O", 0.5561, 0.2508, 0.7965], ["O", 0.2184, 0.3295, 0.4861], ["O", 0.2671, 0.3044, 0.9083], ["O", 0.8187, 0.3035, 0.8084], ["O", 0.7267, 0.3547, 0.4908], ["Ti", 0.3196, 0.962, 0.8539], ["Sc", 0.1471, 0.6181, 0.7748], ["O", 0.9298, 0.664, 0.8798], ["O", 0.3717, 0.5399, 0.6739], ["O", 0.7836, 0.0103, 0.7377], ["O", 0.9644, 0.1221, 0.8958], ["O", 0.2229, 0.2409, 0.7464], ["O", 0.7615, 0.7804, 0.7315], ["O", 0.51, 0.7109, 0.5421], ["Sc", 0.5781, 0.3745, 0.5359], ["O", 0.2662, 0.7636, 0.7622], ["Sc", 0.3852, 0.7131, 0.6411], ["Sc", 0.3595, 0.5736, 0.5328], ["O", 0.8163, 0.6633, 0.4918], ["O", 0.1913, 0.3425, 0.6689], ["O", 0.7882, 0.5517, 0.7792], ["Sc", 0.4606, 0.9725, 0.6554], ["O", 0.5107, 0.0375, 0.7241], ["O", 0.2247, 0.9429, 0.5459], ["Sc", 0.1904, 0.3808, 0.6053], ["O", 0.2463, 0.9863, 0.721], ["Ti", 0.0698, 0.933, 0.5448], ["Sc", 0.0546, 0.0424, 0.8488], ["Ti", 0.3809, 0.8745, 0.7452], ["O", 0.1992, 0.4768, 0.7384], ["O", 0.1217, 0.6003, 0.4557], ["Ti", 0.061, 0.7465, 0.8519], ["Sc", 0.6147, 0.5057, 0.9087], ["Sc", 0.9003, 0.0121, 0.6841], ["O", 0.6963, 0.8734, 0.8936], ["O", 0.6318, 0.8841, 0.6723], ["O", 0.4932, 0.8225, 0.9585], ["O", 0.0105, 0.677, 0.9629], ["O", 0.2999, 0.7254, 0.4969], ["Sc", 0.1995, 0.1413, 0.6908], ["Sc", 0.5642, 0.471, 0.6772], ["Ti", 0.6946, 0.1267, 0.5977], ["Sc", 0.8455, 0.8574, 0.5882], ["O", 0.8065, 0.1419, 0.6482], ["O", 0.5387, 0.5936, 0.7978], ["Sc", 0.8526, 0.5094, 0.6088], ["O", 0.8762, 0.8772, 0.9782], ["O", 0.3417, 0.3074, 0.5886], ["Ti", 0.1701, 0.3285, 0.7921], ["Sc", 0.5442, 0.9443, 0.9166], ["O", 0.7481, 0.7763, 0.8108], ["Sc", 0.0864, 0.2638, 0.8978], ["O", 0.0199, 0.7782, 0.5642], ["O", 0.9169, 0.3786, 0.7216], ["O", 0.1606, 0.8822, 0.8565], ["O", 0.1915, 0.5058, 0.5516], ["O", 0.4384, 0.5445, 0.8803], ["O", 0.3964, 0.8241, 0.69], ["Sc", 0.2516, 0.4845, 0.8856], ["Ti", 0.7913, 0.7641, 0.8658], ["O", 0.4305, 0.8443, 0.8708], ["Ti", 0.8241, 0.5056, 0.5086], ["O", 0.5389, 0.826, 0.7625], ["O", 0.4875, 0.4973, 0.5717], ["O", 0.2037, 0.5324, 0.9467], ["O", 0.7075, 0.5014, 0.5533], ["Sc", 0.8788, 0.8771, 0.7756], ["O", 0.7096, 0.1182, 0.8636], ["O", 0.6273, 0.5986, 0.4514], ["O", 0.4271, 0.8699, 0.6059], ["O", 0.0762, 0.2737, 0.572], ["O", 0.0538, 0.6353, 0.7177], ["O", 0.4811, 0.2181, 0.951], ["Ti", 0.0014, 0.7445, 0.6787], ["Sc", 0.72, 0.719, 0.6667], ["Ti", 0.6407, 0.9264, 0.7271], ["O", 0.4371, 0.3967, 0.7465], ["O", 0.7198, 0.9804, 0.5777], ["O", 0.9992, 0.8762, 0.7188], ["O", 0.2944, 0.4022, 0.8227], ["O", 0.8289, 0.2182, 0.574], ["O", 0.6178, 0.136, 0.4665], ["O", 0.4492, 0.3123, 0.6722], ["Sc", 0.5021, 0.689, 0.8507], ["O", 0.0986, 0.2296, 0.8294], ["Sc", 0.7991, 0.3117, 0.6764], ["O", 0.5688, 0.1097, 0.6376], ["Ti", 0.9591, 0.1927, 0.6051], ["O", 0.1256, 0.1533, 0.9811], ["Ti", 0.671, 0.6602, 0.765], ["Sc", 0.3871, 0.8583, 0.5421], ["Ti", 0.3163, 0.4153, 0.705], ["Ti", 0.8862, 0.4227, 0.7773], ["O", 0.4667, 0.9611, 0.496], ["O", 0.8894, 0.6193, 0.6614], ["Sc", 0.0462, 0.467, 0.6863], ["O", 0.5573, 0.6477, 0.6352], ["O", 0.0256, 0.7557, 0.7949], ["O", 0.4458, 0.0709, 0.8809], ["O", 0.1274, 0.7586, 0.6417], ["Sc", 0.4737, 0.422, 0.8108], ["O", 0.607, 0.618, 0.9777], ["O", 0.3788, 0.3956, 0.9897], ["O", 0.6341, 0.6031, 0.7123], ["O", 0.9377, 0.4979, 0.5496], ["O", 0.5725, 0.2328, 0.5737], ["Sc", 0.0845, 0.3908, 0.52], ["O", 0.0697, 0.4373, 0.885]]}, "structure_after_r2scan": {"lattice_angstrom": [[11.106, 0.0, 0.0], [0.0, 11.106, 0.0], [0.0, 0.0, 31.473]], "sites_fractional": [["Si", 0.0322, 0.0129, 0.4458], ["Ge", 0.2251, 0.241, 0.4387], ["Si", 0.025, 0.5083, 0.4324], ["Ge", 0.2345, 0.7154, 0.444], ["Si", 0.5268, 0.0187, 0.4534], ["Ge", 0.721, 0.2446, 0.4436], ["Si", 0.5157, 0.5035, 0.4398], ["Ge", 0.7405, 0.706, 0.4422], ["Si", 0.1226, 0.3685, 0.39], ["Ge", 0.3852, 0.1197, 0.4043], ["Si", 0.1249, 0.8696, 0.4008], ["Ge", 0.3788, 0.6183, 0.3976], ["Si", 0.613, 0.3668, 0.3943], ["Ge", 0.8794, 0.1221, 0.405], ["Si", 0.6241, 0.8753, 0.406], ["Ge", 0.8818, 0.6194, 0.3928], ["Si", 0.9939, 0.2431, 0.3526], ["Ge", 0.2508, 0.9989, 0.3562], ["Si", 0.0048, 0.7522, 0.3528], ["Ge", 0.2498, 0.4999, 0.3511], ["Si", 0.4945, 0.2417, 0.3527], ["Ge", 0.7473, 0.9983, 0.3573], ["Si", 0.5045, 0.7518, 0.356], ["Ge", 0.7438, 0.4943, 0.352], ["Si", 0.1223, 0.125, 0.3088], ["Ge", 0.3778, 0.375, 0.3088], ["Si", 0.1223, 0.625, 0.3088], ["Ge", 0.3778, 0.875, 0.3088], ["Si", 0.6223, 0.125, 0.3088], ["Ge", 0.8778, 0.375, 0.3088], ["Si", 0.6223, 0.625, 0.3088], ["Ge", 0.8778, 0.875, 0.3088], ["Si", 0.0027, 0.0, 0.2647], ["Ge", 0.2472, 0.25, 0.2647], ["Si", 0.0027, 0.5, 0.2647], ["Ge", 0.2472, 0.75, 0.2647], ["Si", 0.5027, 0.0, 0.2647], ["Ge", 0.7472, 0.25, 0.2647], ["Si", 0.5027, 0.5, 0.2647], ["Ge", 0.7472, 0.75, 0.2647], ["Si", 0.1223, 0.375, 0.2205], ["Ge", 0.3778, 0.125, 0.2205], ["Si", 0.1223, 0.875, 0.2205], ["Ge", 0.3778, 0.625, 0.2205], ["Si", 0.6223, 0.375, 0.2205], ["Ge", 0.8778, 0.125, 0.2205], ["Si", 0.6223, 0.875, 0.2205], ["Ge", 0.8778, 0.625, 0.2205], ["Si", 0.0027, 0.25, 0.1764], ["Ge", 0.2472, 0.0, 0.1764], ["Si", 0.0027, 0.75, 0.1764], ["Ge", 0.2472, 0.5, 0.1764], ["Si", 0.5027, 0.25, 0.1764], ["Ge", 0.7472, 0.0, 0.1764], ["Si", 0.5027, 0.75, 0.1764], ["Ge", 0.7472, 0.5, 0.1764], ["Si", 0.1223, 0.125, 0.1323], ["Ge", 0.3778, 0.375, 0.1323], ["Si", 0.1223, 0.625, 0.1323], ["Ge", 0.3778, 0.875, 0.1323], ["Si", 0.6223, 0.125, 0.1323], ["Ge", 0.8778, 0.375, 0.1323], ["Si", 0.6223, 0.625, 0.1323], ["Ge", 0.8778, 0.875, 0.1323], ["Si", 0.0006, 0.0044, 0.086], ["Ge", 0.2451, 0.2541, 0.0899], ["Si", 0.9991, 0.5045, 0.0878], ["Ge", 0.2446, 0.7547, 0.0855], ["Si", 0.5021, 0.0008, 0.0872], ["Ge", 0.7462, 0.2501, 0.0854], ["Si", 0.4998, 0.5028, 0.0854], ["Ge", 0.7459, 0.7498, 0.0907], ["Si", 0.1234, 0.3819, 0.0454], ["Ge", 0.3791, 0.1361, 0.0459], ["Si", 0.1154, 0.878, 0.0393], ["Ge", 0.3781, 0.636, 0.0397], ["Si", 0.618, 0.3722, 0.0396], ["Ge", 0.8823, 0.1339, 0.0388], ["Si", 0.6247, 0.8684, 0.045], ["Ge", 0.8756, 0.6348, 0.0446], ["Si", 0.0294, 0.2515, 0.9977], ["Ge", 0.2312, 0.0353, 0.0022], ["Si", 0.971, 0.7707, 0.9966], ["Ge", 0.2568, 0.4939, 0.998], ["Si", 0.4652, 0.2771, 0.9967], ["Ge", 0.765, 0.9781, 0.0011], ["Si", 0.5305, 0.7327, 0.9971], ["Ge", 0.7354, 0.5196, 0.9995], ["O", 0.7573, 0.6857, 0.5959], ["O", 0.1062, 0.5229, 0.6252], ["O", 0.944, 0.3496, 0.6375], ["O", 0.3141, 0.0229, 0.954], ["O", 0.1265, 0.12, 0.4555], ["O", 0.997, 0.3299, 0.9556], ["O", 0.6605, 0.3073, 0.7132], ["O", 0.7859, 0.4872, 0.9459], ["O", 0.0134, 0.9923, 0.7879], ["O", 0.7118, 0.4232, 0.6416], ["O", 0.9217, 0.8838, 0.8617], ["Ti", 0.1353, 0.6519, 0.5902], ["Ti", 0.6879, 0.2431, 0.8344], ["O", 0.8819, 0.8418, 0.6487], ["O", 0.0007, 0.949, 0.491], ["Ti", 0.4502, 0.2079, 0.6215], ["O", 0.0455, 0.1088, 0.6648], ["Sc", 0.989, 0.5179, 0.9301], ["O", 0.0494, 0.4411, 0.7925], ["Ti", 0.6006, 0.6148, 0.5767], ["O", 0.699, 0.0232, 0.9519], ["O", 0.6698, 0.6374, 0.8782], ["O", 0.959, 0.4332, 0.4714], ["O", 0.1809, 0.6233, 0.8441], ["O", 0.2254, 0.0754, 0.8777], ["Ti", 0.3479, 0.146, 0.9161], ["O", 0.6273, 0.3737, 0.8628], ["Sc", 0.5244, 0.2188, 0.7336], ["O", 0.2947, 0.6758, 0.583], ["O", 0.9917, 0.0144, 0.583], ["O", 0.3441, 0.0949, 0.6446], ["O", 0.466, 0.455, 0.4859], ["Sc", 0.1481, 0.8972, 0.7644], ["Sc", 0.8198, 0.0131, 0.9001], ["O", 0.3381, 0.9607, 0.7964], ["O", 0.56, 0.2436, 0.7968], ["O", 0.2184, 0.3263, 0.4855], ["O", 0.2674, 0.2931, 0.907], ["O", 0.8256, 0.2895, 0.807], ["O", 0.728, 0.3494, 0.4891], ["Ti", 0.3284, 0.9524, 0.8524], ["Sc", 0.1522, 0.6055, 0.7737], ["O", 0.9364, 0.653, 0.8782], ["O", 0.3757, 0.5227, 0.6715], ["O", 0.7926, 0.9961, 0.7349], ["O", 0.9687, 0.1142, 0.8942], ["O", 0.2462, 0.2341, 0.7444], ["O", 0.7694, 0.7664, 0.7295], ["O", 0.5132, 0.6993, 0.54], ["Sc", 0.5785, 0.3645, 0.5343], ["O", 0.2725, 0.7513, 0.7612], ["Sc", 0.3875, 0.6983, 0.6401], ["Sc", 0.3624, 0.5659, 0.5298], ["O", 0.8138, 0.654, 0.4917], ["O", 0.1965, 0.3291, 0.6677], ["O", 0.7959, 0.5393, 0.7784], ["Sc", 0.4704, 0.9567, 0.6528], ["O", 0.5182, 0.0251, 0.7221], ["O", 0.2306, 0.9342, 0.5449], ["Sc", 0.2075, 0.3724, 0.6041], ["O", 0.2515, 0.9745, 0.7211], ["Ti", 0.0759, 0.9246, 0.5441], ["Sc", 0.0603, 0.0331, 0.8477], ["Ti", 0.3876, 0.8624, 0.7438], ["O", 0.2069, 0.4656, 0.7376], ["O", 0.1217, 0.5995, 0.4548], ["Ti", 0.0665, 0.7357, 0.8506], ["Sc", 0.6243, 0.4961, 0.9092], ["Sc", 0.9108, 0.9976, 0.6819], ["O", 0.701, 0.8658, 0.8911], ["O", 0.6371, 0.8686, 0.6708], ["O", 0.4954, 0.8158, 0.9577], ["O", 0.0133, 0.6772, 0.9612], ["O", 0.3037, 0.7196, 0.4954], ["Sc", 0.2111, 0.1282, 0.6894], ["Sc", 0.5668, 0.4551, 0.6793], ["Ti", 0.7067, 0.1155, 0.5955], ["Sc", 0.8514, 0.8399, 0.5866], ["O", 0.8166, 0.1296, 0.6464], ["O", 0.5478, 0.5859, 0.7982], ["Sc", 0.8509, 0.4932, 0.6083], ["O", 0.8779, 0.8741, 0.9779], ["O", 0.3546, 0.291, 0.587], ["Ti", 0.1815, 0.3174, 0.7908], ["Sc", 0.5514, 0.9366, 0.9166], ["O", 0.7586, 0.7666, 0.8095], ["Sc", 0.0871, 0.2566, 0.8982], ["O", 0.0245, 0.7696, 0.5632], ["O", 0.9222, 0.366, 0.7215], ["O", 0.1683, 0.8729, 0.8488], ["O", 0.1961, 0.4966, 0.5506], ["O", 0.4456, 0.5328, 0.8794], ["O", 0.4, 0.8125, 0.6883], ["Sc", 0.2553, 0.473, 0.8855], ["Ti", 0.7989, 0.7552, 0.8651], ["O", 0.4357, 0.8347, 0.8702], ["Ti", 0.8253, 0.4967, 0.508], ["O", 0.5474, 0.813, 0.7596], ["O", 0.4865, 0.4879, 0.5698], ["O", 0.2006, 0.523, 0.9463], ["O", 0.7075, 0.4892, 0.553], ["Sc", 0.886, 0.864, 0.7725], ["O", 0.7145, 0.1094, 0.8633], ["O", 0.6249, 0.5959, 0.4499], ["O", 0.4346, 0.8537, 0.6041], ["O", 0.0859, 0.2681, 0.5735], ["O", 0.0581, 0.6199, 0.7169], ["O", 0.48, 0.211, 0.9512], ["Ti", 0.0065, 0.7302, 0.6779], ["Sc", 0.7231, 0.7043, 0.6656], ["Ti", 0.6475, 0.9151, 0.7251], ["O", 0.4498, 0.3927, 0.7445], ["O", 0.7327, 0.9694, 0.5752], ["O", 0.0074, 0.8628, 0.7179], ["O", 0.3021, 0.3937, 0.8216], ["O", 0.8399, 0.2089, 0.5728], ["O", 0.6184, 0.1312, 0.4654], ["O", 0.4538, 0.2943, 0.6723], ["Sc", 0.5094, 0.6791, 0.8515], ["O", 0.1094, 0.2182, 0.8273], ["Sc", 0.8036, 0.2969, 0.6769], ["O", 0.5789, 0.0937, 0.6349], ["Ti", 0.969, 0.1822, 0.6048], ["O", 0.1267, 0.1498, 0.9812], ["Ti", 0.6797, 0.6493, 0.7642], ["Sc", 0.3924, 0.8492, 0.5399], ["Ti", 0.3212, 0.4002, 0.7047], ["Ti", 0.8943, 0.41, 0.777], ["O", 0.4702, 0.9548, 0.4943], ["O", 0.8959, 0.6056, 0.6592], ["Sc", 0.0506, 0.4526, 0.6841], ["O", 0.5601, 0.6342, 0.6345], ["O", 0.0299, 0.7416, 0.7935], ["O", 0.4506, 0.061, 0.8814], ["O", 0.1311, 0.7454, 0.6409], ["Sc", 0.4828, 0.415, 0.8107], ["O", 0.6106, 0.6163, 0.9788], ["O", 0.38, 0.3925, 0.9877], ["O", 0.6407, 0.5899, 0.7118], ["O", 0.938, 0.4866, 0.5499], ["O", 0.5854, 0.2246, 0.573], ["Sc", 0.0853, 0.3826, 0.5204], ["O", 0.0729, 0.4288, 0.8843]]}, "definitions": "The barrier for holes is the channel's valence edge less the insulator's, and that for electrons is the insulator's conduction edge less the channel's. By our own rule, the glass's valence edge passes over one filled level for every 20 anions, which in oxides usually puts it 0.2 to 0.7 eV under the highest, and with nitrogen can put it further. Its conduction edge passes over up to as many empty levels that are spread over fewer than ten atoms.", "run_times": ["r²SCAN and HSE06 on the channel's crystal in our DFT code (8 atoms): 40 s on 16 vCPUs (AMD EPYC).", "melt, quench and vibrations of the glass with PET-MAD, 6 runs (108 atoms): 1,281 to 2,616 s each on 4 vCPUs (AMD EPYC, Intel Xeon).", "r²SCAN relaxation of the glass in our DFT code, 6 runs (108 atoms): 129 to 663 s each on 16 vCPUs (AMD EPYC, Intel Xeon).", "levels of the glass in our DFT code, once with HSE06 and twice with dielectric-dependent PBE0, 6 runs (108 atoms): 391 to 522 s each on 16 vCPUs (AMD EPYC, Intel Xeon).", "melt and quench of the insulator on the channel with PET-MAD, 10 runs (231 atoms): 591 to 1,131 s each on 16 vCPUs (AMD EPYC, Intel Xeon).", "r²SCAN relaxation of the stack in our DFT code, 10 runs (231 atoms): 208 to 783 s each on 16 vCPUs (AMD EPYC, Intel Xeon)."]}